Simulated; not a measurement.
{"formula": "Ag2Pb2NpO6", "space_group": "C2/m", "property": "magnetic ground state among collinear orders", "method": {"name": "r²SCAN+U (U = 1 eV on Np)", "program": "dft", "known_error": "Our tests don't give its error for the magnetic order of a compound of Np or Pu, and it can choose the wrong order, or give one to a crystal that really has none."}, "notes": ["The moments are spins alone, and a site's is that within a sphere whose radius is about 0.4 of its atom's shortest bond.", "A label such as O1 counts that element's sites, in the structure's order.", "The values with spin–orbit coupling rest on a further run, with no atom moved and the spins started along c. All the others leave it out. A small change in an actinide's spin doesn't show that the coupling matters little.", "The moments on neptunium are the spins alone, without the orbital moment, which opposes the spin and is usually as large or larger. The real moments on neptunium, and their order, may be quite different, or they may vanish.", "With spin–orbit coupling a gap in r²SCAN+U is usually too narrow, so it needn't be nearer the real one than the gap without."], "caution": "Some of these results are doubtful; see the notes after them.", "values": {"magnetic_order": "ferromagnetic", "kind_of_order_is_decided_in_this_method": false, "net_moment_μB_per_formula_unit": 1.0, "magnetisation_T": 0.053, "site_moments_μB": {"Np": 0.88, "O1": -0.04, "O2": -0.03}, "with_spin_orbit": {"sizes_of_spin_moments_μB": {"Np": 0.81}, "net_spin_moment_μB_per_formula_unit": 0.93}, "without_it_on_the_same_k_points": {"sizes_of_spin_moments_μB": {"Np": 0.88}, "net_spin_moment_μB_per_formula_unit": 1.0}, "list_of_orders": [{"order": "spins opposed in none of the Np–Np pairs at 6.33 Å and all at 6.41 Å", "energy_meV_per_magnetic_atom": -0.1}, {"order": "spins opposed in half of the Np–Np pairs at 6.33 Å and all at 6.41 Å", "energy_meV_per_magnetic_atom": 0.0}, {"order": "parallel spins", "energy_meV_per_magnetic_atom": 0}, {"order": "spins opposed in all of the Np–Np pairs at 6.33 Å and all at 6.41 Å", "energy_meV_per_magnetic_atom": 0.0}]}, "structure": {"cell": {"a": 6.674, "b": 10.747, "c": 6.41, "beta": 105.33}, "sites": [["Ag", "4g", 0, 0.1537, 0], ["Pb", "4h", 0, 0.3286, 0.5], ["Np", "2c", 0, 0, 0.5], ["O", "4i", 0.2597, 0, 0.6897], ["O", "8j", 0.1092, 0.1588, 0.3315]], "relaxed_in": "r²SCAN+U (U = 1 eV on Np)", "starting_structure": "a calculated one from the Alexandria database"}, "ground_state": {"method": "r²SCAN+U", "program": "dft", "energy_above_hull_meV_per_atom": 79}, "notes_on_the_results": {"notes": ["By their coarse meshes of k-points, the list's energies can be several meV off.", "The lowest orders that were compared lie within 1 meV per magnetic atom of each other, so in this method the crystal would order only below about 10 K, if at all, unless other pairs of spins couple more strongly.", "The magnetic order is undecided, since the lowest states are too close to rank with confidence. One of them has opposed spins and no net moment, and the values are for another.", "No state is clearly lower than this one, of those found from seven collinear starts. The list's distances and energies, per Np, are from rougher runs with fewer k-points, on the structure relaxed from parallel spins. With the full k-points, and relaxed only where that promised a gain, the best other state lies 0.1 meV per Np lower. That is so slight that parallel spins are shown by convention. The gap depends on the order: in r²SCAN+U and on the same k-points, another state, with opposed spins and no net moment, has a gap that is 0.11 eV wider. The list leaves out further states, from 0.0 up.", "The electrons with a U may settle in several states, and this is the lowest that a search found in this cell."]}}